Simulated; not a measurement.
{"film": "amorphous MgSiO₃", "guest": "Ag", "method": "Plane-wave PAW DFT in our DFT code, at Γ, in fixed periodic cells with one added atom of the guest. Many starts were proposed by a learned potential, and r²SCAN found every structure here, with a cutoff of 330 eV, coarse grids and a held total spin. Energies are single points at those structures, with a free spin and the program's search for lower electronic states, in r²SCAN, r²SCAN+rVV10 and PBEsol at 570 eV, and in HSE06 and DD-PBE0 at 510 eV. (The cutoffs are smooth, and the program's warnings quote their upper ends, 10% higher.) Another method may prefer another site, spin or path than r²SCAN's. DD-PBE0 is PBE0 with 1/ε∞ of exact exchange, here 0.4. A full shell with a wide gap was tested for a magnetic state only in r²SCAN. There is no spin–orbit coupling, and no thermal or zero-point term. A cell's highest filled and lowest empty Kohn–Sham levels are given where they lie at the guest, shifted for its images, which can put them outside the gap.", "cells": "The film is modelled by 5 periodic cells, with no surface, which were chosen from 8 for a low energy and a wide gap. They were quenched from the melt, with springs to keep hot anions from pairing: 5 by the learned potential NEP89, under 1 GPa, at a median of about 9 K/ps. The learned potential PET-MAD-S 1.6 then annealed each briefly and kept whichever of 210 or more local disturbances lowered it, and r²SCAN+rVV10 relaxed it to zero stress. This record uses 2 of them.", "check_against_measurements": "We found no measured energy of solution or charge level to check these against. Ten ions' bonds in silica, two silicate glasses and As₂Se₃ were a mean of 3.7% from those in X-ray absorption, and mostly too long, which missed our mark of 3%. The measured ions have compensating charges nearby, which these lack, and six are in a glass of another composition.", "known_errors": "Cells scatter by a median 0.14 eV, and in 10 trials another seed's first search moved the stablest energy by a mean of 0.15 eV (each about 6% of a typical one), and at worst by 0.65 eV. In cells four times as large, 9 energies at charge +1 moved by a mean of 0.02 eV (about 1%), 16 at +2 by 0.10 eV (2%), and 10 at higher charges by 0.25 eV (5%), and at worst by 0.53 eV. About a tenth of charged sites have a potential that is centred away from the guest, and can be further off. VASP's r²SCAN, at the same structures, differed from 21 energies of solution by a mean of 0.04 eV (1.5%). A search twice as hard found a site over 0.1 eV lower for 16 of 81 charges, and ended that much higher for 3. Real films have rarer and deeper sites, and other defects, than a few small cells do, and their density may differ.", "film_alone": {"atoms_in_a_cell": {"Mg": 22, "O": 66, "Si": 22}, "density_g_per_cm3": 2.81, "r²SCAN_permittivity_at_Γ_as_a_median_of_three_cells": {"static": 7.14, "optical": 2.53}, "gap_at_Γ_eV": {"r²SCAN": 4.49, "r²SCAN+rVV10": 4.39, "PBEsol": 3.8, "HSE06": 5.57, "DD-PBE0": 7.84}}, "definitions": "An energy of solution is that of moving one atom from its own crystal (fcc Ag, relaxed in each semilocal method on a dense mesh), or from the vacuum, to the lowest site found in a cell. Any electrons go to or from the middle of that method's gap. A real contact sets another Fermi level, and each eV higher adds the charge × 1 eV, so a negative energy needn't mean that the metal dissolves. A charge is the whole cell's, and needn't be the guest's oxidation state. Its images are corrected by Kumagai and Oba's scheme. Charges from −1 to +2 were tried. A learned potential relaxed over 100 starts in a cell, in its voids and its bonds, and at each charge r²SCAN relaxed the lowest few and some others. In cell 1 r²SCAN also started from low sites found there for Pt, Mo and Au. In cell 2 r²SCAN also started from low sites found there for Zn, La and Ca. The guest replaces no atom, so a slow reaction with the film could end lower. A charge has values only if r²SCAN leaves no loose electron, hole or spin in the film in at least half of the cells, though the film's own bonds may take up or give a pair of electrons. A level under 0 or over the gap lies in a band. Two of the film's atoms count as bonded up to 0.33 Å over their covalent radii's sum, unless both are Si, Ge, B or P and they share two or more N, O or C neighbours. A bond is listed as broken or made only if their distance also changes by over 0.5 Å, and a metal's contacts with metals, Si or Ge aren't listed.", "stablest_charge_at_mid-gap": {"r²SCAN": "+1", "r²SCAN+rVV10": "+1", "PBEsol": "+1", "HSE06": "+1", "DD-PBE0": "+1"}, "its_mean_energy_of_solution_eV": {"from_its_crystal": {"r²SCAN": 0.9, "r²SCAN+rVV10": 0.78, "PBEsol": 1.06}, "from_the_free_atom": {"r²SCAN": -1.98, "r²SCAN+rVV10": -2.39, "PBEsol": -2.03, "HSE06": -1.73, "DD-PBE0": -2.04}}, "references'_moments_μB": {"the_free_atom": 1.0}, "mean_charge_levels_over_the_valence_edge_eV": {"r²SCAN": {"+2/+1": 0.0, "+1/−1": 3.23}, "r²SCAN+rVV10": {"+2/+1": -0.01, "+1/−1": 3.2}, "PBEsol": {"+2/+1": -0.04, "+1/−1": 2.79}, "HSE06": {"+2/+1": 0.62, "+1/−1": 4.14}, "DD-PBE0": {"+2/+1": 1.76, "+1/−1": 5.65}}, "methods_agree_on": {"the_stablest_charge": true, "the_sign_from_its_crystal": true, "the_sign_from_the_free_atom": true}, "by_charge": {"−1": {"mean_from_its_crystal_eV": {"r²SCAN": 2.86, "r²SCAN+rVV10": 2.79, "PBEsol": 2.85}, "mean_from_the_free_atom_eV": {"r²SCAN": -0.02, "r²SCAN+rVV10": -0.38, "PBEsol": -0.24, "HSE06": 0.98, "DD-PBE0": 1.41}, "r²SCAN_lowest_sites": {"cell 1": {"from_its_crystal_eV": 3.1, "charge_correction_in_that_eV": 0.24, "film's_bonds_changed": {"broken": {"Mg–O": 1}, "made": {"Mg–O": 2}}, "neighbours_Å": "O 2.58, Mg 2.65, Mg 2.81, Mg 3.01", "guest's_Bader_charge_e": -0.64, "cell's_moment_μB": 0, "highest_filled_level": {"over_the_film's_valence_edge_eV": 2.89, "share_on_the_guest": 0.41}, "atoms_within_3.6_Å_of_the_guest_xyz": "O -0.85 0.08 -2.44; Mg -0.58 2.58 -0.02; Mg -2.07 -0.13 1.90; O 2.60 1.11 0.42; O -1.07 -1.81 2.06; Mg 0.97 -1.64 2.33; O 1.41 -2.62 -0.98; Mg -2.38 -1.20 -1.72; O 1.64 0.13 2.90; O 0.91 3.10 1.19; Si -1.84 1.37 -2.64; O -3.45 -0.58 0.25; O -1.58 2.65 -1.67; O -0.98 -2.91 -1.75; Mg 0.91 0.09 -3.48"}, "cell 2": {"from_its_crystal_eV": 2.62, "charge_correction_in_that_eV": 0.23, "film's_bonds_changed": {"broken": {"Mg–O": 1}}, "neighbours_Å": "O 2.66, Mg 2.73, Mg 2.78, Mg 3.10", "guest's_Bader_charge_e": -0.63, "cell's_moment_μB": 0, "highest_filled_level": {"over_the_film's_valence_edge_eV": 2.39, "share_on_the_guest": 0.46}, "atoms_within_3.6_Å_of_the_guest_xyz": "O 1.20 0.22 -2.36; Mg -0.87 -1.23 2.27; Mg 1.88 -2.03 0.30; O -2.48 1.25 1.05; Mg -1.31 -1.34 -2.48; O 1.04 -1.35 2.64; O -0.94 -2.78 -1.20; O -0.44 1.72 2.84; O -3.10 0.19 -1.40; Si -3.03 1.56 -0.48; O -2.03 2.56 -1.20; Si -1.74 2.34 2.03; O 2.68 -1.83 -1.49; Si 1.57 1.76 -2.68; Si 1.97 -1.15 -2.76"}}}, "0": {"mean_from_its_crystal_eV": {"r²SCAN": 2.14, "r²SCAN+rVV10": 2.04, "PBEsol": 2.23}, "mean_from_the_free_atom_eV": {"r²SCAN": -0.73, "r²SCAN+rVV10": -1.13, "PBEsol": -0.85, "HSE06": -0.1, "DD-PBE0": -0.06}, "r²SCAN_lowest_sites": {"cell 1": {"from_its_crystal_eV": 2.08, "film's_bonds_changed": {"broken": {"Mg–O": 2}, "made": {"Mg–O": 3}}, "neighbours_Å": "O 2.38, O 2.42, O 2.55, Mg 2.74, Mg 3.25", "guest's_Bader_charge_e": 0.01, "cell's_moment_μB": 1.0, "guest's_Hirshfeld_moment_μB": 0.37, "highest_filled_level": {"over_the_film's_valence_edge_eV": 2.62, "share_on_the_guest": 0.39}, "lowest_empty_level": {"over_the_film's_valence_edge_eV": 3.64, "share_on_the_guest": 0.32}, "atoms_within_3.6_Å_of_the_guest_xyz": "O 1.31 -1.89 0.62; O -1.09 -0.05 -2.16; O 2.30 1.08 0.29; Mg -0.84 2.60 -0.13; Mg 0.57 -1.81 2.34; O -1.43 -1.94 1.88; O 1.35 -0.03 2.82; Mg -2.51 -0.36 2.03; O 0.61 3.02 1.13; Mg -2.70 -1.36 -1.68; Si 2.15 2.54 0.99; Mg 0.54 -0.05 -3.48; O -1.03 -3.01 -1.55; Si -2.12 1.18 -2.58; Mg 3.44 0.19 -1.02"}, "cell 2": {"from_its_crystal_eV": 2.21, "film's_bonds_changed": {"broken": {"Mg–O": 9}, "made": {"Mg–O": 10}}, "neighbours_Å": "O 2.30, Mg 3.31", "guest's_Bader_charge_e": 0.18, "cell's_moment_μB": 1.0, "guest's_Hirshfeld_moment_μB": 0.37, "highest_filled_level": {"over_the_film's_valence_edge_eV": 3.29, "share_on_the_guest": 0.37}, "atoms_within_3.6_Å_of_the_guest_xyz": "O -0.51 0.00 2.24; O 2.31 1.68 -0.17; O -1.31 1.86 -1.75; O -1.32 -2.10 -1.44; O 2.43 -1.65 0.13; O 1.67 -1.43 -2.32; O 0.16 3.22 0.03; Si -1.47 -1.22 2.63; O -0.96 -2.59 1.80; Si 1.60 2.79 0.79; Mg 0.74 0.08 -3.23; Mg -2.42 -2.31 0.24; Mg 0.42 -3.04 -1.64; Si 2.98 -1.36 -1.38; Si -1.19 3.24 -0.92; O 1.30 2.40 2.31"}}}, "+1": {"mean_from_its_crystal_eV": {"r²SCAN": 0.9, "r²SCAN+rVV10": 0.78, "PBEsol": 1.06}, "mean_from_the_free_atom_eV": {"r²SCAN": -1.98, "r²SCAN+rVV10": -2.39, "PBEsol": -2.03, "HSE06": -1.73, "DD-PBE0": -2.04}, "r²SCAN_lowest_sites": {"cell 1": {"from_its_crystal_eV": 0.95, "charge_correction_in_that_eV": 0.2, "film's_bonds_changed": {"broken": {"Mg–O": 1}, "made": {"Mg–O": 1}}, "neighbours_Å": "O 2.26, O 2.31, O 2.37", "guest's_Bader_charge_e": 0.64, "cell's_moment_μB": 0, "highest_filled_level": {"over_the_film's_valence_edge_eV": -0.2, "share_on_the_guest": 0.55}, "atoms_within_3.6_Å_of_the_guest_xyz": "O -1.29 -0.07 -1.85; O 2.06 1.00 0.34; O 0.99 -2.04 0.68; O 1.22 -0.12 2.84; Mg 0.39 -1.89 2.44; O 0.36 3.00 1.00; Mg 0.39 -0.12 -3.16; O -1.22 0.78 2.85; Si 1.90 2.48 1.00; O -1.65 -1.97 2.08; Mg 3.29 0.06 -0.86; Si -2.33 1.13 -2.36; Si 2.01 -2.98 -0.07; Mg -2.94 -1.43 -1.50"}, "cell 2": {"from_its_crystal_eV": 0.84, "charge_correction_in_that_eV": 0.09, "film's_bonds_changed": {"broken": {"Mg–O": 8}, "made": {"Mg–O": 9}}, "neighbours_Å": "O 2.10, O 2.25, O 2.56", "guest's_Bader_charge_e": 0.68, "cell's_moment_μB": 0, "highest_filled_level": {"over_the_film's_valence_edge_eV": -0.16, "share_on_the_guest": 0.54}, "atoms_within_3.6_Å_of_the_guest_xyz": "O -1.74 0.24 1.16; O 1.38 -1.45 -1.02; O 1.17 1.85 -1.33; O 0.17 2.57 1.12; O 1.22 0.04 2.69; Si 0.47 3.00 -0.39; Si 1.81 -2.51 0.15; O 0.50 -2.94 1.05; O -2.04 -2.36 0.63; Si -2.63 -1.04 1.50; Mg -1.71 2.04 1.97; Si 1.82 -1.12 -2.57; O 2.70 -1.60 1.18; O 0.39 -1.09 -3.33; Si 2.78 1.59 -1.62"}}}, "+2": {"mean_from_its_crystal_eV": {"r²SCAN": 3.15, "r²SCAN+rVV10": 2.98, "PBEsol": 3.0}, "mean_from_the_free_atom_eV": {"r²SCAN": 0.27, "r²SCAN+rVV10": -0.19, "PBEsol": -0.09, "HSE06": 0.44, "DD-PBE0": 0.12}, "r²SCAN_lowest_sites": {"cell 1": {"from_its_crystal_eV": 3.62, "charge_correction_in_that_eV": 0.83, "film's_bonds_changed": {"broken": {"Mg–O": 2}, "made": {"Mg–O": 3}}, "neighbours_Å": "O 2.07, O 2.10, O 2.30", "guest's_Bader_charge_e": 0.99, "cell's_moment_μB": 1.0, "guest's_Hirshfeld_moment_μB": 0.44, "lowest_empty_level": {"over_the_film's_valence_edge_eV": -0.77, "share_on_the_guest": 0.45}, "atoms_within_3.6_Å_of_the_guest_xyz": "O -1.62 -0.35 -1.24; O 1.84 0.79 0.61; O 0.78 -2.00 0.84; O 0.12 2.71 1.30; Si 1.69 2.31 1.31; Mg 3.14 -0.13 -0.59; Si -2.50 0.90 -1.94; O 1.03 -0.29 3.15; O 2.24 -0.35 -2.43; Mg 0.17 -2.01 2.65; O -2.29 2.30 -1.19; Si 1.78 -3.06 0.16; O -1.44 0.50 3.22"}, "cell 2": {"from_its_crystal_eV": 2.67, "charge_correction_in_that_eV": 0.43, "film's_bonds_changed": {"broken": {"Mg–O": 22, "Si–O": 1}, "made": {"Mg–O": 21, "Si–O": 1}}, "neighbours_Å": "O 2.01, O 2.07, O 2.17, O 2.48", "guest's_Bader_charge_e": 1.03, "cell's_moment_μB": 1.0, "guest's_Hirshfeld_moment_μB": 0.48, "highest_filled_level": {"over_the_film's_valence_edge_eV": -0.62, "share_on_the_guest": 0.37}, "lowest_empty_level": {"over_the_film's_valence_edge_eV": 0.4, "share_on_the_guest": 0.48}, "atoms_within_3.6_Å_of_the_guest_xyz": "O 0.43 1.10 1.62; O -0.59 -1.54 -1.25; O 0.16 1.38 -1.67; O -0.91 -1.98 1.19; Mg -1.42 -0.17 -2.51; Si -0.76 -2.79 -0.24; Si 1.89 0.65 2.19; O 2.29 -0.88 1.69; O -2.71 1.46 -1.18; O 0.62 -0.79 -3.34; Mg -0.63 0.92 3.40; Si 1.12 2.51 -2.32"}}}}, "doubts": ["Some of these results are doubtful; see the notes after them."], "notes_on_the_results": {"doubts": ["At charge 0 in cell 2, the film ends 0.36 eV lower in r²SCAN once the guest is taken out again, and that gain isn't counted.", "At charge +1 in cell 2, the film ends 0.36 eV lower in r²SCAN once the guest is taken out again, and that gain isn't counted."]}, "run_times": ["the guest's starting places, by geometry alone, 2 runs: 8 to 10 s each on 4 vCPUs (AMD EPYC 9755).", "relaxations with a learned potential, and not DFT, 16 runs (111 atoms): 4 to 29 s each on one shared H100.", "relaxations at each charge, in r²SCAN at the searches' cutoff, in our DFT code, 2 runs (111 atoms): 85 to 98 s each on one H100.", "relaxations at each charge, in r²SCAN at the searches' cutoff, in our DFT code, 9 runs (111 atoms): 220 to 599 s each on 4 vCPUs (AMD EPYC 9755).", "single points in r²SCAN, then r²SCAN+rVV10, then PBEsol, with the search for lower states, in our DFT code, 10 runs (110 to 111 atoms): 44 to 248 s each on 8 vCPUs (AMD EPYC, AMD EPYC 9755).", "single points in HSE06, then DD-PBE0, with the search for lower states, in our DFT code, 2 runs (110 atoms): 12 s each on one H200.", "relaxations of the film with the guest taken out, in r²SCAN at the searches' cutoff, in our DFT code, 4 runs (110 atoms): 53 to 317 s each on 4 vCPUs (AMD EPYC 9755).", "single points in r²SCAN, with the search for lower states, in our DFT code, 4 runs (110 atoms): 49 to 139 s each on 8 vCPUs (AMD EPYC 9755).", "single points in HSE06, then DD-PBE0, with the search for lower states, in our DFT code, 7 runs (111 atoms): 16 to 29 s each on one H100.", "single points in HSE06, then DD-PBE0, with the search for lower states, in our DFT code (111 atoms): 735 s on 16 vCPUs (AMD EPYC 9755).", "the free atom in r²SCAN, in our DFT code (1 atoms): 19 s on 8 vCPUs (AMD EPYC).", "the free atom in r²SCAN+rVV10, in our DFT code (1 atoms): 20 s on 8 vCPUs (AMD EPYC).", "the free atom in PBEsol, in our DFT code (1 atoms): 10 s on 8 vCPUs (AMD EPYC).", "the free atom in HSE06, in our DFT code (1 atoms): 25 s on 8 vCPUs (AMD EPYC).", "the free atom in DD-PBE0, in our DFT code (1 atoms): 50 s on 8 vCPUs (AMD EPYC 9755).", "the guest's own crystal, relaxed in r²SCAN, in our DFT code (1 atoms): 9 s on 8 vCPUs (AMD EPYC).", "the guest's own crystal, relaxed in r²SCAN+rVV10, in our DFT code (1 atoms): 10 s on 8 vCPUs (AMD EPYC).", "the guest's own crystal, relaxed in PBEsol, in our DFT code (1 atoms): 7 s on 8 vCPUs (AMD EPYC)."]}